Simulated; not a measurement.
{"material": "amorphous Zn₅₁In₃₇Ge₁₂ oxide", "family": "amorphous oxide semiconductors", "design": {"base": "Zn", "second": "In", "second_percent": 37, "third": "Ge", "third_percent": 12, "fourth": null, "fourth_percent": 0}, "nominal_atomic_percent": {"Ge": 5.21, "In": 16.05, "O": 56.62, "Zn": 22.13}, "method": "One cell of this glass, which learned potentials quenched from the melt and DFT then relaxed. One cell's values scatter about the glass's. Springs kept the hot anions from pairing. So fast a quench leaves more disorder than a real glass has, and the composition may really crystallise or unmix. VASP then calculated the cells in r²SCAN+rVV10 at one k-point, without spin. A cell counts as relaxed if no force is over 0.15 eV/Å. A learned potential proposes how the ions follow a strain or a field, and directions in which it slides are pinned. That can leave one cell's modulus a fifth too high. The moduli are Voigt's averages, an upper bound. Neighbours are counted within 1.32 times the cation's usual distance to its three nearest anions, and their means are over the cations. The mean bond length averages each kind of bond's median. The formation energy is from the elements' crystals and molecules, whose runs had their own cutoff and k-meshes, with no correction. The electrons' responses are plain r²SCAN's. ε∞ is from our DFT code, by perturbation theory on a 3×3×3 mesh, with the cells as VASP had relaxed them. The ions' part of κ is VASP's, with Born charges from a finite field at one k-point. The spectrum is VASP's, of independent electrons on a 3×3×3 mesh, with the empty bands raised by HSE06's shift. Tauc's line is fitted where α is 30,000 to 200,000 per cm, and no gap is given where it ends well below the cells' lowest transitions. The index is at 633 nm, from our DFT code's ε∞, with that spectrum's dispersion.", "check_against_measurements": {"summary": "Against measurements on dense films and bulk glasses of oxides and oxynitrides, this method's mean error, and its root-mean-square error in a change, were: density 1% low and 5% (45 cases); Young's modulus 18% low and 21% (29 cases); index 1% high and 3% (34 cases); dielectric constant κ 3% low and 37% (76 cases); Tauc gap 13% low and 23% (31 cases, and 1 with no value). Over amorphous materials of all sorts, they were 1% high and 2% for 50 bond lengths, and 1% high and 13% for 53 coordination numbers. No formation energy or thermal conductivity was compared. Those cases had ε∞ from VASP's finite field at one k-point, so the index and κ with our DFT code's ε∞ haven't been compared with measurements.", "properties": {"density": {"bar": "met", "least_change_taken_as_resolved": "12%"}, "Young's modulus": {"bar": "missed, with an error in a change of 21% (23% among films), against a bar of 11% and 64% for predicting no change", "least_change_taken_as_resolved": "26%"}, "refractive index": {"bar": "missed, with an error in a change of 4.1% among films, against a bar of 3.5% and 19% for predicting no change", "least_change_taken_as_resolved": "7%"}, "dielectric constant κ": {"bar": "missed, with an error in a change of 37% (45% among films), against a bar of 15% and 90% for predicting no change", "least_change_taken_as_resolved": "57%"}, "mean bond length": {"bar": "missed, with an error in a change of 2.7% among films, against a bar of 2% and 22% for predicting no change", "least_change_taken_as_resolved": "4%"}, "mean coordination number": {"bar": "missed, with an error in a change of 13% (15% among films), against a bar of 10% and 69% for predicting no change", "least_change_taken_as_resolved": "17%"}}}, "atoms_in_the_cell": {"Ge": 5, "In": 16, "O": 56, "Zn": 22}, "density_g_per_cm3": 5.781, "youngs_modulus_gpa": 88.682, "mean_coordination": 4.558, "mean_bond_length_angstrom": 2.032, "formation_energy_ev_per_atom": -1.676, "static_dielectric_constant": 12.563, "refractive_index": 2.099, "bulk_modulus_gpa": 72.471, "shear_modulus_gpa": 34.212, "electronic_dielectric_constant": 4.126, "hse06_gap_between_levels_at_gamma_ev": 2.274, "failures": [], "structure_from_the_learned_potential": {"cubic_cell_side_angstrom": 10.934, "positions_angstrom": {"Ge": [[0.8, 7.541, 7.63], [9.889, 3.209, 0.144], [7.602, 4.545, 4.962], [1.918, 2.244, 0.544], [0.687, 6.626, 2.517]], "In": [[0.6, 1.378, 8.546], [9.392, 9.373, 2.314], [1.715, 5.333, 10.283], [9.488, 10.169, 6.262], [4.129, 8.079, 8.824], [6.316, 10.565, 8.721], [4.41, 2.319, 8.879], [9.576, 7.14, 5.047], [6.699, 0.596, 0.934], [9.366, 9.578, 9.457], [9.364, 6.209, 10.036], [7.544, 3.377, 8.223], [6.932, 1.471, 5.797], [4.164, 10.812, 3.929], [4.841, 5.999, 3.573], [1.046, 9.833, 0.344]], "O": [[3.807, 4.157, 7.93], [7.897, 7.698, 6.107], [8.526, 2.823, 10.102], [0.563, 10.199, 2.419], [6.983, 5.727, 3.759], [5.131, 0.815, 10.142], [9.46, 3.219, 1.816], [7.627, 10.343, 10.493], [8.169, 7.767, 9.426], [0.299, 2.124, 10.641], [0.371, 6.439, 6.254], [6.523, 2.518, 1.542], [6.114, 1.636, 7.733], [9.887, 7.023, 2.814], [0.3, 3.294, 7.623], [3.869, 6.418, 5.375], [2.617, 1.534, 7.788], [7.493, 2.978, 4.165], [7.553, 8.273, 1.891], [10.683, 4.766, 10.835], [8.581, 2.517, 6.659], [10.146, 8.747, 0.388], [2.456, 0.615, 0.47], [10.143, 9.108, 4.528], [2.727, 3.428, 10.474], [7.739, 10.624, 5.195], [4.305, 4.08, 3.196], [9.276, 5.025, 5.228], [5.981, 3.747, 9.627], [5.516, 6.562, 8.106], [5.179, 9.348, 7.271], [5.268, 1.467, 4.568], [5.399, 8.988, 10.143], [1.46, 6.743, 0.969], [2.639, 9.796, 5.21], [4.8, 7.223, 1.976], [10.385, 1.994, 4.084], [1.915, 3.946, 5.337], [1.538, 2.651, 2.183], [3.519, 6.337, 10.093], [1.693, 7.487, 3.677], [0.451, 6.483, 9.005], [8.661, 5.26, 8.235], [2.491, 7.947, 7.488], [0.246, 10.593, 9.517], [5.046, 10.497, 1.956], [0.942, 5.104, 3.271], [2.806, 8.955, 10.69], [8.333, 0.207, 2.233], [8.277, 10.457, 7.917], [2.514, 1.23, 4.254], [5.196, 8.972, 4.424], [7.898, 5.556, 0.489], [6.526, 4.456, 6.335], [0.187, 0.586, 6.572], [10.45, 8.692, 7.571]], "Zn": [[10.195, 4.856, 7.103], [5.679, 2.774, 3.206], [4.881, 5.233, 9.425], [7.414, 6.87, 7.78], [7.05, 3.853, 0.344], [1.918, 5.839, 5.0], [8.003, 6.373, 2.179], [8.672, 1.845, 3.044], [7.048, 8.406, 10.924], [5.826, 8.775, 2.591], [10.848, 3.61, 3.129], [4.802, 5.334, 6.702], [4.097, 10.38, 0.168], [3.832, 8.392, 5.861], [2.244, 3.438, 7.086], [3.351, 7.452, 0.835], [0.888, 0.984, 3.213], [2.815, 3.131, 3.871], [6.607, 9.134, 5.796], [10.366, 2.334, 5.968], [2.165, 0.531, 6.119], [1.142, 9.264, 4.124]]}}, "structure_relaxed_by_dft": {"cubic_cell_side_angstrom": 10.921, "positions_angstrom": {"Ge": [[0.802, 7.54, 7.607], [9.873, 3.2, 0.156], [7.599, 4.537, 4.954], [1.921, 2.231, 0.551], [0.692, 6.625, 2.496]], "In": [[0.602, 1.37, 8.547], [9.386, 9.359, 2.306], [1.723, 5.309, 10.246], [9.482, 10.183, 6.236], [4.124, 8.077, 8.822], [6.312, 10.563, 8.713], [4.404, 2.326, 8.88], [9.568, 7.134, 5.032], [6.693, 0.608, 0.923], [9.353, 9.557, 9.43], [9.375, 6.217, 10.032], [7.551, 3.377, 8.223], [6.922, 1.481, 5.8], [4.159, 10.793, 3.935], [4.831, 6.014, 3.569], [1.045, 9.798, 0.335]], "O": [[3.798, 4.158, 7.924], [7.878, 7.674, 6.079], [8.509, 2.798, 10.097], [0.556, 10.182, 2.401], [6.971, 5.72, 3.753], [5.128, 0.821, 10.139], [9.426, 3.215, 1.828], [7.634, 10.343, 10.472], [8.159, 7.758, 9.409], [0.295, 2.107, 10.641], [0.38, 6.444, 6.223], [6.461, 2.519, 1.538], [6.112, 1.642, 7.737], [9.876, 7.02, 2.806], [0.294, 3.297, 7.653], [3.847, 6.397, 5.368], [2.617, 1.522, 7.798], [7.468, 2.966, 4.159], [7.555, 8.265, 1.898], [10.68, 4.754, 10.828], [8.582, 2.517, 6.654], [10.136, 8.697, 0.376], [2.447, 0.593, 0.481], [10.131, 9.103, 4.516], [2.737, 3.403, 10.45], [7.727, 10.622, 5.17], [4.279, 4.095, 3.215], [9.279, 5.016, 5.209], [5.979, 3.748, 9.616], [5.503, 6.57, 8.079], [5.162, 9.351, 7.268], [5.236, 1.471, 4.599], [5.407, 8.982, 10.133], [1.462, 6.732, 0.94], [2.639, 9.775, 5.215], [4.808, 7.214, 1.957], [10.371, 1.994, 4.087], [1.856, 3.908, 5.34], [1.527, 2.656, 2.187], [3.516, 6.326, 10.074], [1.716, 7.492, 3.641], [0.454, 6.46, 8.971], [8.656, 5.259, 8.233], [2.496, 7.94, 7.482], [0.241, 10.568, 9.509], [5.037, 10.494, 1.966], [0.941, 5.103, 3.261], [2.808, 8.94, 10.644], [8.33, 0.206, 2.211], [8.26, 10.436, 7.886], [2.508, 1.216, 4.24], [5.192, 8.948, 4.418], [7.897, 5.553, 0.48], [6.524, 4.448, 6.336], [0.194, 0.594, 6.569], [10.427, 8.685, 7.547]], "Zn": [[10.198, 4.864, 7.102], [5.643, 2.769, 3.216], [4.895, 5.241, 9.408], [7.408, 6.863, 7.767], [7.033, 3.854, 0.363], [1.915, 5.808, 4.987], [8.001, 6.356, 2.177], [8.657, 1.827, 3.064], [7.05, 8.392, 10.918], [5.831, 8.773, 2.585], [10.805, 3.625, 3.147], [4.797, 5.32, 6.689], [4.096, 10.362, 0.17], [3.827, 8.37, 5.865], [2.231, 3.444, 7.097], [3.351, 7.439, 0.826], [0.878, 0.982, 3.202], [2.79, 3.121, 3.872], [6.601, 9.129, 5.795], [10.379, 2.362, 5.967], [2.166, 0.529, 6.115], [1.149, 9.258, 4.12]]}}, "run_times": ["r²SCAN response to a field in our DFT code, 4 runs (99 to 102 atoms): 27 to 34 s each on one H100."]}